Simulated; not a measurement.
{"formula": "EuZnCl4", "space_group": "I4_1/a", "property": "Mössbauer parameters", "of": {"nucleus": "151Eu"}, "method": {"name": "r²SCAN+rVV10", "program": "dft", "known_error": "In our tests its isomer shifts missed 26 measured ones by 1.3 mm/s on average, of a range of 14."}, "notes": ["The parameters are for atoms at rest. Velocities are for the γ ray of 21.54 keV. The coupling is eQVzz, for the ground level's tabulated quadrupole moment Q of +903 mb (Stone, IAEA, INDC(NDS)-0833, 2021).", "The isomer shift is against EuF₃, from the density at the nucleus by a straight line that is fitted to the measured shifts of 26 sites. It spreads the shifts of Eu(II) about half as widely again as they are measured. For Eu(III) it has held only in oxides and a fluoride. Beside Cl and Br, r²SCAN left that ion partly divalent, and its shift 4 mm/s too low. We haven't compared this nucleus's calculated couplings with measured ones.", "Spin–orbit coupling is left out, which can move the gradients at and beside Eu. In our tests it moved some heavy elements' by next to nothing, and Bi's in Bi₂Se₃ by over half.", "The gradients are those of the magnetic state, whose order, uneven filling of the orbitals or slight distortion can give a site a gradient or an asymmetry that the structure's symmetry forbids.", "The line was fitted to shifts from −13.6 to +0.8 mm/s, so one outside that range may be further off.", "The remaining notes are on the crystal's structure and ground state.", "r²SCAN can make the volume of a compound of divalent Eu 5% too small.", "r²SCAN puts europium's filled 4f states too high, so the real gap may be much wider than r²SCAN's.", "r²SCAN+rVV10 can choose the wrong magnetic order, or give one to a crystal that really has none."], "caution": "The crystal's structure or ground state is in some doubt; see the notes after the results.", "structure": {"origin_choice": 2, "cell": {"a": 6.442, "c": 14.126}, "sites": [["Eu", "4a", 0, 0.25, 0.125], ["Zn", "4b", 0, 0.25, 0.625], ["Cl", "16f", 0.1592, 0.0092, 0.2923]], "relaxed_in": "r²SCAN+rVV10", "starting_structure": "a calculated one, made by putting other elements into a structure from the Materials Project or the Crystallography Open Database and relaxing it with the learned potential PET-OMat"}, "values": {"sites": {"Eu": {"isomer_shift_mm_per_s": -14.4, "quadrupole_coupling_mm_per_s": -1.04, "Vzz_1e21_V_per_m2": -0.83, "asymmetry": 0, "Vzz_axis": "along c"}}}, "ground_state": {"method": "r²SCAN+rVV10", "program": "dft", "energy_above_hull_meV_per_atom": 9, "magnetic_order": "ferromagnetic", "kind_of_order_is_decided_in_this_method": false}, "notes_on_the_results": {"notes": ["No hyperfine field is given, since in our tests at Eu and Gd its contact part was 3 to 8 times the whole measured field.", "The remaining notes are on the crystal's structure and ground state.", "The magnetic order is undecided, since the lowest states are too close to rank with confidence."]}, "run_times": {"this_property": ["r²SCAN+rVV10 single point with electric field gradients (12 atoms, 128 k-points, spin-polarised): 34 s on 16 vCPUs (Intel Xeon)."]}}